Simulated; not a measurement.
{"formula": "NbFe4Si2", "space_group": "P4_2/mnm", "property": "magnetic moments under pressure", "method": {"name": "r²SCAN, from cells of slightly less and more volume with the shape and atoms relaxed, at 0 K", "program": "dft", "known_error": "In our tests of r²SCAN on three strongly magnetic metals, the net moment's fall with pressure was within 12% of the measured one in two of them, but three times too small in YFe₂, and in 29 crystals whose d ln m/d ln V was 1 or more, another meta-GGA found no magnetic order in half, and typically differed by a factor of two in the rest."}, "notes": ["The remaining notes are on the crystal's structure and ground state.", "r²SCAN puts the magnetic metals Cr, Fe and Co too low in energy beside many of their compounds, so one that has been made can seem unstable, most of all where that element is among its competing phases.", "r²SCAN can give a metal moments that are too large, or that the real one lacks, and can choose the wrong order."], "caution": "Some of these results are doubtful; see the notes after them.", "values": {"log_moment_slope_with_log_volume": null, "hydrostatic_bulk_modulus_GPa": null}, "structure": {"cell": {"a": 6.819, "c": 3.829}, "sites": [["Nb", "2a", 0, 0, 0], ["Fe", "8i", 0.1457, 0.6016, 0], ["Si", "4f", 0.2889, 0.2889, 0]], "relaxed_in": "r²SCAN", "starting_structure": "a calculated one from the Alexandria database"}, "ground_state": {"method": "r²SCAN", "program": "dft", "energy_above_hull_meV_per_atom": 120, "magnetic_order": "ferromagnetic"}, "notes_on_the_results": {"notes": ["Under pressure the cell's shape doesn't follow smoothly, so the numbers that follow may be far off, and don't count as results. With 2% less and more volume (steps of 0.02 in ln V), and the shape and atoms relaxed, in the same magnetic order, the pressure changes by +2.74 and −2.58 GPa, which is a bulk modulus of 133 GPa. Each 1% of volume changes a by 0.42% and c by 0.16%. The integral of the spin density's size, which is 1.54 μB per atom, changes by −3.80% when squeezed and by +3.44% when stretched, so d ln m/d ln V is 1.81. The net moment changes by −0.419 and +0.359 μB per formula unit.", "Its elastic constants didn't settle whether the structure is mechanically stable, and these results are for it with its symmetry kept."]}, "run_times": {"this_property": ["r²SCAN relaxation in a fixed cell, 7 runs (14 atoms, 450 k-points, spin-polarised): from 19 s (1 step) to 76 s (4 steps) on 16 vCPUs (Intel Xeon), summing to 4.3 min."]}}